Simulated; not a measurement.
{"formula": "RbCoNbSe3", "space_group": "P2_1/m", "property": "Bader charges", "method": {"name": "r²SCAN, with Bader's analysis of the density", "program": "our DFT code", "known_error": "In our tests on over 100 crystals, our DFT code's and VASP's mean charges of an element differed by 0.01 e in the median, and by about 0.3 e at most, in perchlorates, where our DFT code's match a calculation with all the electrons."}, "notes": ["Sites are numbered by element in the order of the structure's list, and are given only where an element's atoms differ by 0.05 e or more.", "A Bader charge is not an oxidation state: in a salt it's usually smaller, and in an alloy it also counts how the atoms share the space.", "Our own script averages the atoms' charges, and gives any maximum of the density on a bond between two like atoms of a non-metal or metalloid to those atoms.", "The remaining notes are on the crystal's structure and ground state.", "r²SCAN's large moments can open a gap in a chalcogenide or pnictide of Fe, Co or Ni that is really a metal, as FeSe is, though a real gap may also be over twice as wide.", "r²SCAN can choose the wrong magnetic order, or give one to a crystal that really has none.", "r²SCAN puts the magnetic metals Cr, Fe and Co too low in energy beside many of their compounds, so this crystal's energy above the hull may be too high."], "values": {"mean_charges_e": {"Rb": 0.81, "Co": 0.39, "Nb": 1.62, "Se": -0.94}, "charges_of_unlike_sites_e": {"Se1": -0.94, "Se2": -1.01, "Se3": -0.86}, "mean_basin_volumes_Å3": {"Rb": 27.5, "Co": 12.8, "Nb": 13.7, "Se": 30.5}}, "structure": {"cell": {"a": 9.01, "b": 3.708, "c": 9.861, "beta": 116.68}, "sites": [["Rb", "2e", 0.2455, 0.25, 0.2582], ["Co", "2e", 0.086, 0.25, 0.6079], ["Nb", "2e", 0.7042, 0.25, 0.1755], ["Se", "2e", 0.1115, 0.25, 0.8577], ["Se", "2e", 0.5281, 0.25, 0.8652], ["Se", "2e", 0.7834, 0.25, 0.4572]], "relaxed_in": "r²SCAN", "starting_structure": "a calculated one from the Alexandria database"}, "ground_state": {"method": "r²SCAN", "program": "our DFT code", "energy_above_hull_meV_per_atom": 35, "magnetic_order": "antiferromagnetic"}, "run_times": {"this_property": ["Our DFT code, r²SCAN single point with Bader charges (24 atoms, 160 k-points, spin-polarised): 3.9 min on 16 vCPUs (Intel Xeon)."]}}